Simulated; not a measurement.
{"formula": "CuFe2S3", "space_group": "Pnma", "property": "altermagnetism and spin splitting", "method": {"name": "r²SCAN", "program": "dft", "known_error": "Its classing of a given order agreed with a second analysis for all 137 antiferromagnets in our tests, and r²SCAN overstated the largest splitting by 40% in the one metal that we set against photoemission (Yang et al., arXiv:2405.12575)."}, "notes": ["A mean splitting is over a k-mesh with points where symmetry allows no splitting, which in our tests made it typically 5% too low, and can hide most of a small one.", "The search can miss an order that alternates from cell to cell, which would be no altermagnet. In our tests on 166 altermagnets that such a search had put below all other sorts of order, a missed one cut that lead by over 25% in a quarter of them, and lay below the altermagnet in two.", "The remaining notes are on the crystal's structure and ground state.", "r²SCAN's large moments can open a gap in a chalcogenide or pnictide of Fe, Co or Ni that is really a metal, as FeSe is, though a real gap may also be over twice as wide.", "r²SCAN can choose the wrong magnetic order, or give one to a crystal that really has none."], "values": {"is_altermagnet": true, "largest_spin_moment_within_a_sphere_μB": 3.24, "wave_type": "d", "mean_splitting_in_the_top_1_eV_of_filled_states_eV": 0.019, "mean_splitting_in_the_bottom_1_eV_of_empty_states_eV": 0.017, "largest_splitting_in_those_filled_states_eV": 0.13, "is_clearly_below_other_sorts_of_order": true, "best_other_order_less_best_altermagnet_meV_per_magnetic_atom": 90}, "measured": ["Measured: ordered moment 3.2 μB (for Fe, roughly).", "Measured: ordered moment 3.2 μB (orthorhombic cubanite, single crystal, for Fe, neutron diffraction)."], "structure": {"cell": {"a": 6.224, "b": 11.027, "c": 6.426}, "sites": [["Cu", "4c", 0.1194, 0.25, 0.0812], ["Fe", "8d", 0.1326, 0.0858, 0.5829], ["S", "4c", 0.2548, 0.25, 0.4103], ["S", "8d", 0.2357, 0.5857, 0.4104]], "relaxed_in": "r²SCAN", "starting_structure": "a measured one from the Crystallography Open Database"}, "ground_state": {"method": "r²SCAN", "program": "dft", "energy_above_hull_meV_per_atom": 0, "magnetic_order": "antiferromagnetic"}, "notes_on_the_results": {"notes": ["In the calculated order, spins are parallel out to 2.73 Å, and opposed in all of the Fe–Fe pairs at 3.62 Å and in all at 3.78 Å. The real crystal's pattern can be another.", "It is an altermagnet, of d-wave type. No translation or inversion takes one spin's atoms to the other's, but a twofold screw rotation does. So the two spins' bands are split, with a sign that changes across two surfaces through Γ. Of the orders that were searched, the best that isn't an altermagnet lies 90 meV per Fe higher. That compares the best order of each sort on the structure and k-points of the search's rougher runs, and so leaves out what each gains by relaxing.", "The splittings leave out spin–orbit coupling, and are between each band and the same band of the other spin at its k-point. The largest splitting found in the top 1 eV of the filled states is 0.13 eV, between −1.13 and −1.00 eV from the valence top, at a point near k = (0.05, 0.17, 0.27). Bands are paired in order of energy, which understates a splitting where they cross. Here k is in the reciprocal axes of the conventional cell."]}}